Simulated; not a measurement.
{"formula": "TaTe2", "space_group": "P6_3/mmc", "property": "Bader charges", "method": {"name": "r²SCAN+rVV10, with Bader's analysis of the density", "program": "our DFT code", "known_error": "In our tests on over 100 crystals, our DFT code's and VASP's mean charges of an element differed by 0.01 e in the median, and by about 0.3 e at most, in perchlorates, where our DFT code's match a calculation with all the electrons."}, "notes": ["A Bader charge is not an oxidation state: in a salt it's usually smaller, and in an alloy it also counts how the atoms share the space.", "Our own script averages the atoms' charges, and gives any maximum of the density on a bond between two like atoms of a non-metal or metalloid to those atoms.", "Electrons between the atoms, as in an electride, count as an atom's unless the density has a maximum there.", "The values leave out spin–orbit coupling.", "The remaining notes are on the crystal's structure and ground state.", "The magnetic orders were compared without spin–orbit coupling, which is strong on Ta, and can change which is lowest.", "r²SCAN+rVV10 can give a metal moments that are too large, or that the real one lacks, and can choose the wrong order."], "values": {"mean_charges_e": {"Ta": 1.3, "Te": -0.65}, "mean_basin_volumes_Å3": {"Ta": 15.9, "Te": 32.9}}, "structure": {"cell": {"a": 3.696, "c": 27.63}, "sites": [["Ta", "2a", 0, 0, 0], ["Ta", "2b", 0, 0, 0.25], ["Te", "4f", "1/3", "2/3", 0.0651], ["Te", "4f", "1/3", "2/3", 0.6847]], "relaxed_in": "r²SCAN+rVV10", "starting_structure": "a calculated one from the Alexandria database"}, "ground_state": {"method": "r²SCAN+rVV10", "program": "our DFT code", "energy_above_hull_meV_per_atom": 27, "magnetic_order": "antiferromagnetic"}, "notes_on_the_results": {"notes": ["The remaining notes are on the crystal's structure and ground state.", "The crystal lies 27 meV per atom above another structure of this formula, one from the Materials Project in space group C2/m."]}, "run_times": {"this_property": ["Our DFT code, r²SCAN+rVV10 single point with Bader charges (48 atoms, 96 k-points, spin-polarised): 12 min on 32 vCPUs (Intel Xeon)."]}}